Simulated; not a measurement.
{"material": "amorphous SiO₂/largely crystalline HfO₂ with an oxide layer of 75% Dy and 25% Zr", "family": "dipole layers between amorphous silica and largely crystalline hafnia", "design": {"dopant": "Dy", "codopant": "Zr", "share": 25}, "added_cations_1e14_per_cm2": {"Dy": 5.44, "Zr": 1.81}, "method": "Learned potentials made this structure. NEP89 quenched the two films, and PET-MAD relaxed them, and then, with every mass set to 25 u, melted the middle of the stack at 5000 K, held it at 3200 K for 4.5 ps, cooled it to 1400 K in 9 ps and then to 100 K, and relaxed it. r²SCAN in our DFT code at 500 eV (PAW, Γ point, dipole correction) then relaxed it for up to 12 steps, towards 0.12 eV/Å. Atoms tagged 0 stayed where the potentials put them, and those tagged 2 moved as one body. The undoped stacks' and crystalline oxides' values were calculated beforehand in our DFT code, with the same PAW files. A threshold shift is the vacuum step of a blank, which is the same stack with a layer of HfO₂, less this stack's. The learned potential is poor for open 4f shells, so it melted Y in place of Dy, and only the DFT relaxation tells the two apart. There Dy is trivalent, with its 4f electrons held in the core, so their levels are left out of the gap.", "check_against_measurements": {"summary": "This method missed its check against measured shifts twice. At first, against the stack with no layer, only three of La, Al, Y, Mg and Sc had the right sign, where four were asked. The blank was brought in after that, and Ti, Ta, Sr and three lanthanides were tried, the last with Y standing in for them in the melt. Differences between layers were then 0.32 V off (root mean square), where 0.25 was allowed and predicting no change gives 0.44. Against the blank, ten of the 11 shifts were too negative, and two of the three measured as positive weren't reproduced. The most negative shift was about twice the largest reported for it, and for the four new elements with negative measured shifts, differences were no better than predicting none. So the check supports a large change's direction, and not its size. Most measured doses are unknown, and two values are inferred from abstracts. The other elements, and the gap, thickness and energy, are unchecked.", "properties": {"threshold shift": {"bar": "missed, with differences between layers 0.32 V off, where 0.25 was allowed and predicting no change gives 0.44, and two of three measured positive shifts not reproduced", "least_change_taken_as_resolved": "0.75 V"}}}, "limits": "There is no silicon channel, gate metal or fixed charge, and the layer was put at the interface by hand. The potentials have no explicit long-range electrostatics. PET-MAD's energies favour large dipoles more than r²SCAN's do, so it probably exaggerates differences between layers. The slab's free faces can set its gap. The melt's height is fixed by an assumed volume for each oxide, which the added thickness mostly repeats.", "caution": "Some of these results are doubtful; see the notes after them.", "zero_of_the_shifts": "The blank only adds HfO₂ to HfO₂, which should shift nothing, yet its vacuum step lies 0.26 ± 0.05 V from that of the stack with no layer, for an unknown cause. So the zero of these shifts is unsure by about that much, and those from the blank were mostly more negative than the measured ones.", "cells": 127, "threshold_shift_V": {"mean": -0.361, "standard_error": 0.074}, "added_thickness_angstrom": {"mean": 2.553, "standard_error": 0.024}, "slab_gap_r2SCAN_plus_HSE06_opening_eV": {"mean": 5.089, "standard_error": 0.044}, "energy_per_cation_from_crystalline_oxide_eV": {"mean": -0.005, "standard_error": 0.032}, "single_cells_shifts_V": [0.06, -0.19, -0.77, 0.06, -0.38, 0.74, 0.2, -1.16, -0.64, -2.47, 0.64, 0.38, -1.53, -3.0, -0.96, 0.21, -0.88, -0.66, 0.81, 0.83, -1.66, 1.11, 0.6, -1.01, -0.28, 0.56, -0.73, 0.34, -0.57, 0.26, -0.22, -0.92, -1.95, -0.24, -0.64, 0.16, -0.63, -0.07, -0.36, 0.19, -0.03, 0.66, -1.18, -0.72, -1.48, 1.29, -0.01, -0.23, -0.14, -1.02, -0.04, -2.39, 0.09, 1.55, 0.24, 0.85, -0.56, -0.91, 0.07, -1.7, 0.01, -1.65, 1.28, -0.72, -1.04, -1.36, 1.03, -0.46, 0.25, 0.61, 0.3, -0.37, 0.85, -0.08, -0.62, -0.56, -0.32, -0.41, -1.42, 0.4, -0.81, 0.36, 0.52, -0.54, -1.03, -1.56, -0.71, 0.92, -1.02, -1.38, 0.77, 0.6, -1.27, 0.23, -0.61, -0.57, -0.67, -0.34, -0.63, -1.08, -0.64, -0.61, -0.51, -1.08, -0.3, 0.13, -1.44, 0.57, -0.2, -1.63, -0.82, -1.16, -0.12, -0.14, -0.02, -0.36, 0.16, -1.26, 0.64, 0.97, -0.79, 0.25, -1.02, -1.63, -0.23, -0.49, -0.55], "report": "Means over 127 cells, each ± its standard error. Learned potentials melted, quenched and relaxed them, and r²SCAN relaxed their middles further.\nLeft out: 1 because the gap was under 0.2 eV.\nThreshold shift from the blank: −0.36 ± 0.07 V. Single cells scatter by 0.83 V, with quartiles of −0.89, −0.36 and +0.22 V.\nThat is a dipole of −0.13 ± 0.03 D for each added cation, counted positive where the hafnia's side is positive.\nFrom the stack with no layer, the shift would be −0.10 ± 0.08 V. The check against measurements didn't settle which zero is better.\nFormal ionic charges on the same atoms, with no electronic screening, would give −0.73 ± 0.30 V from the blank.\nIn 4 of the cells, HSE06 at fixed atoms moves the shift by −0.01 ± 0.02 V. That isn't included.\nMeasured with Dy alone, in other stacks: about −0.25 V from a 1 nm cap, of which an unknown share reached the interface (Van Elshocht et al., Journal of Vacuum Science and Technology B 27, 209, 2009).\nNo measured shift was compared for Zr.\nDy: effective coordination number 5.3, with Dy–O bonds of 2.26 Å. Of its oxygens, 43% also bind Si and 58% Hf. Its depths have a standard deviation of 1.9 Å.\nZr: effective coordination number 5.0, with Zr–O bonds of 2.06 Å. Of its oxygens, 36% also bind Si and 54% Hf. Its depths have a standard deviation of 1.9 Å.\nAgainst the stack with no layer, Si–O–Si bridges change by −2.5 ± 0.2 a cell, and oxygens on just one Si by +5.0 ± 0.4. Against the blank, whose HfO₂ itself opens about two bridges, they change by −0.4 ± 0.2 and +0.9 ± 0.4.\nThickness added to the stack with no layer: +2.55 ± 0.02 Å. The melt was held 2.70 Å taller, by an assumed 37.1 Å³ for each added cation with its oxygen, so this thickness mostly repeats an input.\nGap of the whole slab: 5.09 ± 0.04 eV, against 5.09 in the blank. It is r²SCAN's mean of 4.02 eV, plus the 1.07 eV that HSE06 adds in 4 of the cells.\nIn r²SCAN the highest filled state lies 95% on O, with 26% in the two unmelted outer layers. In r²SCAN the lowest empty state lies 44% on O, 37% on Hf, 10% on Zr, with 53% in the two unmelted outer layers. A state's shares are as our DFT code divides it among the atoms, and another division would give other shares.\nEnergy to take in a cation from Dy₂O₃ (space group 206, relaxed in r²SCAN in VASP) and ZrO₂ (space group 14, relaxed in r²SCAN in VASP): −0.00 ± 0.03 eV. It includes what the fast quench leaves in the glass.\nThe learned potential is poor for open 4f shells, so it melted Y in place of Dy, and only the DFT relaxation tells the two apart. There Dy is trivalent, with its 4f electrons held in the core, so their levels are left out of the gap.\nr²SCAN's root mean square force on the melted atoms was 0.17 eV/Å before it relaxed them. The largest force left in a cell has a median of 0.10 eV/Å, and is at most 3.09.", "notes_on_the_results": {"known_limit": "Where our DFT code holds a lanthanide's 4f shell in the core, it uses pslibrary's PAW files with an added f projector. That projector was set by agreement with VASP, so a repeat in VASP isn't wholly independent. "}, "run_times": ["melt and quench of 2 cells with the learned potential PET-MAD, 64 runs (165 atoms): 3,005 to 5,240 s each on 4 vCPUs (AMD EPYC).", "r²SCAN relaxation in our DFT code, 128 runs (165 atoms): 149 to 958 s each on 16 vCPUs (AMD EPYC, Intel Xeon).", "HSE06 single point in our DFT code, 4 runs (165 atoms): 611 to 1,019 s each on 16 vCPUs (AMD EPYC, Intel Xeon)."]}